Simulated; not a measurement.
{"formula": "Y2ScIn3Te6", "space_group": "C2/m", "property": "electronic permittivity and Born charges", "method": {"name": "HSE06 perturbation theory, with the ions held, on the structure from r²SCAN+rVV10", "program": "dft", "known_error": "In our tests of HSE06 on 19 crystals without moments, the electronic permittivity was typically 2% from the measured one, and at worst 35% too low."}, "notes": ["HSE06, or a U, can also open a gap in a crystal that is really a metal, and an insulator's response then doesn't apply to it.", "The structure's stability wasn't tested in HSE06."], "caution": "Some of these results are doubtful; see the notes after them.", "structure": {"cell": {"a": 7.487, "b": 12.955, "c": 8.353, "beta": 107.35}, "sites": [["Y", "4g", 0, 0.334, 0], ["Sc", "2a", 0, 0, 0], ["In", "2d", 0, 0.5, 0.5], ["In", "4h", 0, 0.1706, 0.5], ["Te", "4i", 0.2483, 0, 0.7786], ["Te", "8j", 0.233, 0.1609, 0.2167]], "relaxed_in": "r²SCAN+rVV10", "starting_structure": "a calculated one from the Alexandria database"}, "values": {"electronic_permittivity": null, "refractive_index": null, "principal_refractive_indices": null, "birefringence": null, "reflectance_below_the_gap": null, "electronic_polarisability_Å3_per_formula_unit": null, "electronic_permittivity_tensor": null, "born_charges_e": null}, "ground_state": {"method": "r²SCAN+rVV10", "program": "dft", "energy_above_hull_meV_per_atom": 24, "magnetic_order": "none"}, "notes_on_the_results": {"notes": ["The numbers that follow are only as calculated, and are too unsure to count as results. The response to a field didn't converge with the k-points of our usual mesh, and no finer one was run. The DFT code puts the error of ε∞ at 1.2.", "Electronic permittivity ε∞, with the ions held: 10.11 along b, and from 10.12 to 11.98 in the plane of a and c, with a mean of 10.74. Well below the gap and above the vibrations, the mean gives a refractive index of 3.277, and the birefringence is 0.281.", "Born charges in e, as means over directions: Y +3.56 (principal values +2.56, +4.05 and +4.08), Sc +3.78 (principal values +3.30, +3.98 and +4.05), In1 +2.54 (principal values +2.04, +2.04 and +3.55), In2 +2.54 (principal values +2.03, +2.04 and +3.54), Te1 −3.08, Te2 −3.09.", "The crystal has no gap in r²SCAN+rVV10, and a separate run found one of 0.07 eV in HSE06. Band gap in HSE06, with spin–orbit coupling: none, or under 0.05 eV, against 0.07 eV without it.", "Where the gap without exact exchange is narrow or closed, as it is here, HSE06's electronic permittivity can be far off.", "The remaining notes are on the crystal's structure and ground state.", "The ground state's bands, in r²SCAN+rVV10, touch or overlap only slightly, and that functional can close a real gap."]}, "run_times": {"this_property": ["HSE06 single point (12 atoms, 3×3×3 k-mesh): 38 s on 16 vCPUs (Intel Xeon).", "HSE06 DFPT permittivity and Born charges with their ground state (12 atoms, 3×3×3 k-mesh, 6×6×6 k-mesh for the field's response in a reduced basis, 2×2×2 k-mesh for the exact exchange in that response): 53 min on 32 vCPUs (Intel Xeon).", "Together these used 29 vCPU-hours."]}}